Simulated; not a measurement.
{"formula": "Mo3Pd2N", "space_group": "P4_132", "property": "surface energy and work function", "of": {"face": "(1 1 1)", "terminations": ["Mo3N, with Pd at 0.22 Å beneath it as cut", "Pd, with 3 Pd at 0.51 Å beneath it as cut"]}, "method": {"name": "r²SCAN on a slab", "program": "dft", "known_error": "In our r²SCAN tests, work functions were 0.2 eV too low on average and up to 0.7 (37 faces of 16 crystals), and five elements' mean surface energies within 21% of measurement; compounds' are untested."}, "notes": ["The surface stress is rough: in our test on one face of a metal, it went from 0.8 to 1.9 N/m with the mesh and the thickness.", "The cut breaks 33.5 Mo–Pd (2.75 to 2.89 Å), 14.9 Mo–Mo (2.86 to 2.89 Å), 7.4 Mo–N (2.14 Å) and 3.7 Pd–Pd (2.57 Å) bonds per nm², for the two new faces together.", "The slab's two sides differ, so its energy and stress are their means, and any pair of numbers is in the order of the terminations.", "The slab is bare and stoichiometric. A learned potential (PET-OMat) chose its cut and starting positions, from which r²SCAN relaxed it, with its middle held. A reconstruction may have been missed, and no other thickness was tried."], "values": {"mean_surface_energy_J_per_m2": 2.56, "work_function_eV": [4.16, 4.42], "mean_tensile_surface_stress_averaged_over_directions_N_per_m": 2.1, "outer_atoms_move_out_from_slab_middle_A": [{"N": -0.47, "Mo": -0.29}, {"Pd": -0.26}]}, "structure": {"cell": {"a": 6.823}, "sites": [["Mo", "12d", 0.125, 0.2019, 0.4519], ["Pd", "8c", 0.0601, 0.0601, 0.0601], ["N", "4a", 0.375, 0.375, 0.375]], "relaxed_in": "r²SCAN", "starting_structure": "a measured one from the Crystallography Open Database", "slab": {"atoms": 72, "thickness_A": 11.8, "surface_cell": {"a": 9.65, "b": 9.65, "gamma": 60.0}}}, "ground_state": {"method": "r²SCAN", "program": "dft", "energy_above_hull_meV_per_atom": 0, "magnetic_order": "none"}, "notes_on_the_results": {"notes": ["Another cut of this face gives 2.55 J/m², as the mean of its two sides."]}, "run_times": {"this_property": ["The learned potential PET-OMat, first guess at the structure, which DFT may not use (24 atoms): 15 s on 4 vCPUs (Intel Xeon).", "The learned potential PET-OMat, screening and relaxations of candidate slabs, 5 runs: from 65 s (at most 112 atoms, 1 face) to 1.8 min (at most 144 atoms, 3 faces) on 16 vCPUs (AMD EPYC), summing to 8.0 min.", "r²SCAN relaxation in a fixed cell, 2 runs (cell with vacuum): 3.5 min (72 atoms, 24 k-points, 8 steps) and 7.9 min (96 atoms, 16 k-points, 7 steps) on 16 vCPUs (Intel Xeon).", "r²SCAN single point, 3 runs: from 1.8 min (48 atoms, 360 k-points) to 9.6 min (96 atoms, 36 k-points, cell with vacuum) on 16 vCPUs (Intel Xeon), summing to 14 min.", "r²SCAN single point, 5 runs: from 2.8 min (24 atoms, 640 k-points) to 9.8 min (72 atoms, 36 k-points, cell with vacuum) on 4 vCPUs (Intel Xeon), summing to 31 min.", "r²SCAN single point (48 atoms, 64 k-points, cell with vacuum): 2.3 min on 16 vCPUs (Intel Xeon).", "r²SCAN relaxation in a fixed cell, 3 runs (cell with vacuum): from 86 s (72 atoms, 16 k-points, 7 steps) to 2.1 min (72 atoms, 16 k-points, 9 steps) on 16 vCPUs (AMD EPYC), summing to 5.0 min.", "Together these used 13 vCPU-hours.", "These runs were for 5 cuts of its faces together."]}}